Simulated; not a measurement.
{"formula": "Cs2LiGaF6", "space_group": "P-3m1", "property": "electronic permittivity and Born charges", "method": {"name": "HSE06 perturbation theory, with the ions held, on the structure from r²SCAN", "program": "dft", "known_error": "In our tests of HSE06 on 19 crystals without moments, the electronic permittivity was typically 2% from the measured one, and at worst 35% too low."}, "notes": ["The indices and the reflectance, at normal incidence, hold well below the gap and above the vibrations, and the polarisability is by Clausius and Mossotti's relation. A single permittivity is a mean over directions, and the single index and the reflectance follow from the mean electronic permittivity. The principal indices are listed lowest first, and the birefringence is their spread.", "Tensors have x along a and y in the plane of a and b, and a Born tensor is that of the atom at its site's listed position, with a row for each direction of the field.", "The structure's stability wasn't tested in HSE06.", "The remaining notes are on the crystal's structure and ground state.", "The gap of a halide in r²SCAN is typically 25 to 35% too narrow, by our tests."], "values": {"electronic_permittivity": 2.13, "refractive_index": 1.46, "principal_refractive_indices": [1.457, 1.462, 1.462], "birefringence": 0.005, "reflectance_below_the_gap": 0.035, "electronic_polarisability_Å3_per_formula_unit": 11.1, "electronic_permittivity_tensor": [[2.14, 0, 0], [0, 2.14, 0], [0, 0, 2.12]], "born_charges_e": [{"site": "Cs", "mean": 1.34, "tensor": [[1.39, 0, 0], [0, 1.39, 0], [0, 0, 1.23]]}, {"site": "Li", "mean": 1.04, "tensor": [[0.93, 0, 0], [0, 0.93, 0], [0, 0, 1.26]]}, {"site": "Ga", "mean": 2.88, "tensor": [[2.83, 0, 0], [0, 2.83, 0], [0, 0, 2.98]]}, {"site": "F", "mean": -1.1, "tensor": [[-1.14, 0.09, -0.18], [0.09, -1.04, 0.1], [-0.15, 0.09, -1.11]]}]}, "structure": {"cell": {"a": 6.231, "c": 5.047}, "sites": [["Cs", "2d", "1/3", "2/3", 0.2276], ["Li", "1a", 0, 0, 0], ["Ga", "1b", 0, 0, 0.5], ["F", "6i", 0.1388, 0.8612, 0.731]], "relaxed_in": "r²SCAN", "starting_structure": "a measured one from the Crystallography Open Database"}, "ground_state": {"method": "r²SCAN", "program": "dft", "energy_above_hull_meV_per_atom": 0, "magnetic_order": "none"}, "run_times": {"this_property": ["HSE06 single point (10 atoms, 18 k-points): 9 s on 16 vCPUs (AMD EPYC).", "HSE06 DFPT permittivity and Born charges with their ground state (10 atoms, 18 k-points, further k-points of its own for the field's response): 28 s on 16 vCPUs (AMD EPYC).", "Together these used 9.9 vCPU-minutes."]}}